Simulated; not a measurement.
{"title": "On CdF₂(111), one Cd atom takes 1 HCOO in exchange for the surface's halide", "sort": "ligand exchange", "process": "A model of a step in thermal atomic layer etching. Materials and reagents are varied systematically, so this pair needn't be a known or workable etch.", "surface": "CdF₂(111). The reacting atom is one of the top Cd atoms, chosen for its low coordination. It starts with 7 F as neighbours, of which no F is terminal.", "notation": "Each energy is that of its equation's right side less the left, so it's negative where energy is released. What isn't in square brackets is a gas.", "series": [{"series": "On fluorides and fluorinated surfaces, a metal atom takes 1 HCOO in exchange for the surface's halide", "what_changes": "the surface", "here": "CdF₂(111)"}, {"series": "On the (111) face of a fluorite difluoride, a metal atom takes 1 HCOO in exchange for the surface's halide", "what_changes": "the compound", "here": "CdF₂"}, {"series": "On CdF₂(111), one Cd atom takes 1 of an anionic ligand in exchange for the surface's halide", "what_changes": "the ligand", "here": "HCOO"}, {"series": "On CdF₂(111), one Cd atom takes one HCOO after another", "what_changes": "their number", "here": 1}], "method": {"slab": "The slab was cut from the crystal, at r²SCAN+rVV10's lattice, as a stoichiometric and nonpolar one whose ending the learned potential PET-MAD chose. Both its sides were relaxed in r²SCAN+rVV10 before its lowest atoms were held. For this record DFT relaxed all but the 24 held atoms of the slab's 108 (Cd₃₆F₇₂), in a periodic cell of 13.14 by 13.14 Å at 60° (1.50 nm²) that is 27.5 Å high.", "dft": "Plane-wave PAW DFT in our DFT code, with a cutoff of 570 eV (around which the plane waves fade out), the Γ point alone, Gaussian smearing of 0.02 eV and a dipole correction. Each gas is one molecule in a box, at the same cutoff. Structures were converged on r²SCAN+rVV10's own forces, to 0.03 eV/Å unless a doubt says otherwise, by our optimiser, in which a learned potential only chooses the next point. Each energy is then a single point with a search for lower electronic states, magnetic ones included. The values in HSE06-D3(BJ), rev-vdW-DF2, RPBE and ωB97M-V are such single points on r²SCAN+rVV10's structures, and not those methods' own minima or saddles. RPBE has no dispersion term, so can put a state that dispersion binds, as it does a large adsorbed molecule, far too high.", "search": "Each changed surface was searched with the potential PET-MAD-S 1.6, learned from r²SCAN without spin, with D3(BJ) added, in 144 to 480 relaxations from random starts, short hot dynamics, ligands placed anew and hops of anions. Only forms in which every ligand is whole and bonded to the reacting atom, and no other metal atom has moved by over 1.6 Å, were counted. Those counts include a deeper search, from new starts and with more moves of anions, for the surface without its Cd atom and 2 F. The vacancy was also searched without the limit on moves, which gained 0.1 eV at most. Molecules' shapes and spins were searched with the learned potential OrbMol-v2. DFT relaxed the lowest one or few of each, and its own lowest is given. A lower form may exist.", "crystal": "The bulk crystal is CdF₂ in the space group Fm-3m, relaxed in r²SCAN+rVV10, with a 7×7×7 mesh of k-points."}, "known_errors": ["This sort missed our check against the temperatures at which chlorosilanes and TiCl₄ begin to etch fluoride powders, which tests only an order. Over 17 cases, the energy of an atom's whole removal from one flat face in r²SCAN+rVV10 put 28 of 38 like pairs (74%) in the measured order, where the mark was 75% and chance gives 50%. Those cases rest on seven slabs, and no other ligand or sort of surface was tested.", "A search with twice the effort and another seed led DFT to a form of one of the changed surfaces over 0.1 eV lower in 11 of 46 repeated cases (by up to 1.33 eV). Those repeats were made without any deeper search. On halides, slabs with 1.5 to 2.1 times the atoms changed 12 cases' energies by 0.076 eV on average (2.1% of their mean size), and by at most 0.22. VASP, on the same structures and where it found the same total moments, changed 26 cases' energies by 0.035 eV on average (1.3% of their mean size), and by at most 0.18. A finer k-mesh changed 24 cases' energies by 0.007 eV on average (0.2% of their mean size), and by at most 0.08.", "With two or more ligands on the atom, one search alone can miss a far lower form. ", "Molecules and crystals passed our check of the changes between like cases, against measured or tabulated enthalpies, which include the vibrations that these energies lack. r²SCAN+rVV10's mean errors, with their shares of the enthalpies' mean size, were 0.17 eV (5%) for 19 sublimations of halides, 0.10 eV (9%) for 13 gaseous dimers and adducts, 0.31 eV (33%) for 9 gas reactions that each exchange two to four F for Cl (half of it from InF₃ alone) and 0.33 eV (35%) for 4 reactions that form gaseous acetylacetonates. In the first two groups its values mostly lie above the enthalpies. On r²SCAN+rVV10's structures the four shares were 4, 8, 50 and 52% in HSE06-D3(BJ); 11, 10, 39 and 46% in rev-vdW-DF2; 43, 42, 41 and 53% in RPBE; 4, 5, 35 and 24% in ωB97M-V.", "Energies are electronic ones, extrapolated to no smearing, with no zero-point, thermal or entropy terms and no spin–orbit coupling. They hold for this slab and coverage, and the slab's size wasn't varied for this case.", "These are differences between minima. No barrier was calculated, nor any decomposition of the ligands, and each gas is the one written molecule, though some would condense or form larger ones."], "values": [{"quantity": "energy to take up the last ligand from its acid", "definition": "[the starting surface] + HCOOH → [the surface with 1 HCOO on its Cd atom and 1 F fewer] + HF", "eV": {"r²SCAN+rVV10": -0.27, "HSE06-D3(BJ)": -0.3, "rev-vdW-DF2": -0.19, "RPBE": 0.19, "ωB97M-V": -0.25}, "agreement": "The 4 methods with dispersion agree on the sign, and span 0.11 eV, or 41% of r²SCAN+rVV10's value. RPBE, without dispersion, has the opposite sign to r²SCAN+rVV10."}, {"quantity": "energy for the atom to leave with its ligands", "definition": "[the surface with 1 HCOO on its Cd atom and 1 F fewer] → [the surface without its Cd atom and 2 F] + CdF(HCOO)", "eV": {"r²SCAN+rVV10": 4.69, "HSE06-D3(BJ)": 4.18, "rev-vdW-DF2": 3.69, "RPBE": 2.03, "ωB97M-V": 4.62}, "agreement": "The 4 methods with dispersion agree on the sign, and span 1.00 eV, or 21% of r²SCAN+rVV10's value. RPBE, without dispersion, has the same sign as r²SCAN+rVV10."}, {"quantity": "energy for the atom to leave as its plain halide", "definition": "[the starting surface] → [the surface without its Cd atom and 2 F] + CdF₂", "eV": {"r²SCAN+rVV10": 4.79, "HSE06-D3(BJ)": 4.23, "rev-vdW-DF2": 3.79, "RPBE": 2.42, "ωB97M-V": 4.73}, "agreement": "The 4 methods with dispersion agree on the sign, and span 1.00 eV, or 21% of r²SCAN+rVV10's value. RPBE, without dispersion, has the same sign as r²SCAN+rVV10."}, {"quantity": "energy of the whole removal from this site", "definition": "[the starting surface] + HCOOH → [the surface without its Cd atom and 2 F] + CdF(HCOO) + HF", "eV": {"r²SCAN+rVV10": 4.42, "HSE06-D3(BJ)": 3.88, "rev-vdW-DF2": 3.5, "RPBE": 2.22, "ωB97M-V": 4.37}, "agreement": "The 4 methods with dispersion agree on the sign, and span 0.92 eV, or 21% of r²SCAN+rVV10's value. RPBE, without dispersion, has the same sign as r²SCAN+rVV10."}, {"quantity": "energy of the whole removal from the bulk crystal", "definition": "[one Cd atom's share of the bulk crystal] + HCOOH → CdF(HCOO) + HF", "eV": {"r²SCAN+rVV10": 2.95, "HSE06-D3(BJ)": 2.61, "rev-vdW-DF2": 2.25, "RPBE": 1.31, "ωB97M-V": 2.85}, "agreement": "The 4 methods with dispersion agree on the sign, and span 0.70 eV, or 24% of r²SCAN+rVV10's value. RPBE, without dispersion, has the same sign as r²SCAN+rVV10."}], "notes": ["In the search for the surface with 1 HCOO on its Cd atom and 1 F fewer, the learned potential met a form 1.22 eV below its own lowest, in which a ligand broke up or bonded to another atom than a metal's, and which DFT didn't calculate. That form was passed over, so the state may be metastable."], "states": {"about": "All of these are r²SCAN+rVV10's, unless a key names another method. An atom's number is its place in the cell, and a bonded neighbour is any atom within about 1.3 times the sum of the covalent radii. A slab's gap and edges are those of the whole thin slab at its k-points, surface states and underside included, so they aren't the material's own. Where a molecule has no bound empty level, its LUMO is a state of its box. The dipole is the whole cell's, and is positive where its positive end is on top. Numbers differ from state to state. Positions are those of the reacting atom, its ligands and their bonded neighbours, or of the atoms around a vacancy, with the vacuum along +z.", "each": [{"state": "the starting surface", "formula": "Cd₃₆F₇₂", "bonded_neighbours_Å": {"Cd30": "F82 2.32, F85 2.32, F83 2.33, F94 2.33, F49 2.33, F80 2.33, F92 2.33"}, "bonds_that_tie_it_to_the_surface_Å": {"Cd30": [2.32, 2.32, 2.33, 2.33, 2.33, 2.33, 2.33]}, "bader_charges_e": {"Cd30": 1.53}, "gap_eV": {"r²SCAN+rVV10": 3.99, "HSE06-D3(BJ)": 5.39}, "band_edges_from_the_vacuum_eV": {"r²SCAN+rVV10": {"highest_filled": -8.62, "lowest_empty": -4.63}, "HSE06-D3(BJ)": {"highest_filled": -9.58, "lowest_empty": -4.19}}, "dipole_e_Å": 0.01, "positions_Å": "Cd30 3.29 5.69 13.00; F49 1.09 5.69 12.21; F80 3.29 5.69 10.67; F82 4.38 3.79 12.22; F83 4.38 7.59 12.22; F85 2.19 7.59 13.78; F92 2.18 3.79 13.78; F94 5.47 5.69 13.78"}, {"state": "the surface with 1 HCOO on its Cd atom and 1 F fewer", "formula": "Cd₃₆CHO₂F₇₁", "bonded_neighbours_Å": {"Cd30": "F49 2.30, F85 2.30, F82 2.30, F80 2.32, F91 2.33, F83 2.34, O108 2.36"}, "bonds_that_tie_it_to_the_surface_Å": {"Cd30": [2.3, 2.3, 2.3, 2.32, 2.33, 2.34]}, "ligands'_bonds_to_metal_atoms_Å": ["HCOO: O108–Cd30 2.36, O108–Cd31 2.36, O110–Cd35 2.23"], "rise_from_its_starting_place_Å": 0.0, "bader_charges_e": {"Cd30": 1.51, "O108": -1.27, "O110": -1.21, "sum over the ligands": -0.69}, "gap_eV": {"r²SCAN+rVV10": 3.19, "HSE06-D3(BJ)": 4.48}, "band_edges_from_the_vacuum_eV": {"r²SCAN+rVV10": {"highest_filled": -7.72, "lowest_empty": -4.53}, "HSE06-D3(BJ)": {"highest_filled": -8.57, "lowest_empty": -4.09}}, "dipole_e_Å": 0.07, "positions_Å": "Cd30 3.23 5.73 13.00; Cd31 6.56 7.66 12.99; Cd35 6.65 3.65 13.05; F49 1.07 5.70 12.21; F80 3.27 5.68 10.68; F82 4.45 3.90 12.33; F83 4.37 7.60 12.17; F85 2.16 7.61 13.77; F91 2.18 3.80 13.78; O108 5.18 6.19 14.23; C109 5.61 5.47 15.20; O110 6.22 4.41 15.10; H111 5.40 5.85 16.22"}, {"state": "HCOOH", "formula": "CH₂O₂", "bonded_neighbours_Å": {"H1": "O2 0.97"}, "bader_charges_e": {"H1": 0.59, "O4": -1.21}}, {"state": "HF", "formula": "HF", "bonded_neighbours_Å": {"H1": "F2 0.92"}, "bader_charges_e": {"H1": 0.72, "F2": -0.72}}, {"state": "the surface without its Cd atom and 2 F", "formula": "Cd₃₅F₇₀", "other_starts_relaxed_by_dft_lie_higher_by_eV": [0.18, 0.27], "bonded_neighbours_Å": {"F79": "Cd29 2.22, Cd6 2.25, Cd28 2.25", "F82": "Cd30 2.22, Cd7 2.22, Cd29 2.38", "F48": "Cd24 2.19, Cd23 2.25, Cd6 2.33", "F81": "Cd34 2.19, Cd32 2.25, Cd28 2.33", "F90": "Cd32 2.18, Cd23 2.18", "Cd23": "F90 2.18, F48 2.25, F88 2.33, F73 2.34, F49 2.37, F78 2.39", "Cd32": "F90 2.18, F81 2.25, F93 2.33, F83 2.34, F80 2.37, F78 2.39", "Cd7": "F82 2.22, F44 2.24, F71 2.24, F86 2.27, F45 2.28, F91 2.31"}, "gap_eV": {"r²SCAN+rVV10": 3.49, "HSE06-D3(BJ)": 4.94}, "dipole_e_Å": 0.08, "positions_Å": "Cd7 3.45 9.62 12.95; Cd23 0.04 3.79 13.03; Cd32 3.27 1.93 13.03; F48 0.89 5.75 12.31; F79 3.29 5.69 10.60; F81 4.53 3.65 12.31; F82 4.47 7.74 12.34; F90 1.91 3.31 14.03"}, {"state": "CdF(HCOO)", "formula": "CdCHO₂F", "bonded_neighbours_Å": {"Cd1": "F2 1.95, O3 2.22, O5 2.23, C4 2.54"}, "bader_charges_e": {"Cd1": 1.32, "F2": -0.69, "O3": -1.21, "O5": -1.21}, "homo_lumo_gap_eV": {"r²SCAN+rVV10": 4.91, "HSE06-D3(BJ)": 6.08}, "positions_Å": "Cd1 8.47 9.19 8.22; F2 9.55 10.79 8.47; O3 7.87 7.42 7.02; C4 7.05 7.11 7.93; O5 6.90 7.79 8.98; H6 6.43 6.21 7.79"}, {"state": "CdF₂", "formula": "CdF₂", "bonded_neighbours_Å": {"Cd1": "F3 1.92, F2 1.92"}, "bader_charges_e": {"Cd1": 1.34, "F3": -0.67}}]}, "run_times": ["r²SCAN+rVV10 relaxation in our DFT code, with the learned potential PET-MAD choosing the steps, 8 runs (105 to 111 atoms): 30 to 145 s each on 16 vCPUs (AMD EPYC, Intel Xeon).", "r²SCAN+rVV10 single point in our DFT code, with a search for lower electronic states, 8 runs (105 to 111 atoms): 50 to 129 s each on 16 vCPUs (AMD EPYC, Intel Xeon 6975P-C).", "search for low forms with the learned potential PET-MAD and D3(BJ), 5 runs (105 to 111 atoms): 1,700 to 3,679 s each on 16 vCPUs (AMD EPYC, Intel Xeon).", "search for low forms with the learned potential PET-MAD and D3(BJ) (108 atoms): 2,340 s on 32 vCPUs (AMD EPYC).", "rev-vdW-DF2 single point in our DFT code, with a search for lower electronic states, 4 runs (105 to 111 atoms): 38 to 156 s each on 16 vCPUs (AMD EPYC, Intel Xeon).", "RPBE single point in our DFT code, with a search for lower electronic states, 4 runs (105 to 111 atoms): 29 to 86 s each on 16 vCPUs (AMD EPYC, Intel Xeon 6975P-C).", "HSE06-D3(BJ) single point in our DFT code, with a search for lower electronic states, 3 runs (105 to 108 atoms): 15 to 16 s each on one H200.", "ωB97M-V single point in our DFT code, with a search for lower electronic states, 3 runs (105 to 108 atoms): 32 to 40 s each on one H200.", "HSE06-D3(BJ) single point in our DFT code, with a search for lower electronic states (111 atoms): 19 s on one H100.", "ωB97M-V single point in our DFT code, with a search for lower electronic states (111 atoms): 44 s on one H100.", "search for a molecule's low forms with the learned potential OrbMol-v2, 4 runs (2 to 6 atoms): 11 to 17 s each on 8 vCPUs (AMD EPYC, Intel Xeon).", "r²SCAN+rVV10 relaxation of a molecule in our DFT code, with the learned potential OrbMol-v2 choosing the steps, 4 runs (2 to 6 atoms): 12 to 31 s each on 16 vCPUs (AMD EPYC, Intel Xeon).", "r²SCAN+rVV10 single point of a molecule in our DFT code, with a search for lower electronic states, 4 runs (2 to 6 atoms): 32 to 73 s each on 8 vCPUs (AMD EPYC, Intel Xeon).", "rev-vdW-DF2 single point of a molecule in our DFT code, with a search for lower electronic states, 4 runs (2 to 6 atoms): 18 to 45 s each on 8 vCPUs (AMD EPYC, Intel Xeon).", "RPBE single point of a molecule in our DFT code, with a search for lower electronic states, 4 runs (2 to 6 atoms): 9 to 29 s each on 8 vCPUs (AMD EPYC, Intel Xeon).", "HSE06-D3(BJ) single point of a molecule in our DFT code, with a search for lower electronic states, 3 runs (2 to 5 atoms): 19 to 28 s each on 8 vCPUs (AMD EPYC).", "ωB97M-V single point of a molecule in our DFT code, with a search for lower electronic states, 3 runs (2 to 5 atoms): 61 to 72 s each on 8 vCPUs (AMD EPYC).", "HSE06-D3(BJ) single point of a molecule in our DFT code, with a search for lower electronic states (6 atoms): 12 s on one H100.", "ωB97M-V single point of a molecule in our DFT code, with a search for lower electronic states (6 atoms): 19 s on one H100.", "r²SCAN+rVV10 single point of the bulk crystal in our DFT code, with a search for lower electronic states (3 atoms): 3 s on 16 vCPUs (AMD EPYC).", "rev-vdW-DF2 single point of the bulk crystal in our DFT code, with a search for lower electronic states (3 atoms): 5 s on 16 vCPUs (AMD EPYC).", "RPBE single point of the bulk crystal in our DFT code, with a search for lower electronic states (3 atoms): 4 s on 16 vCPUs (AMD EPYC).", "HSE06-D3(BJ) single point of the bulk crystal in our DFT code, with a search for lower electronic states (3 atoms): 40 s on 16 vCPUs (AMD EPYC).", "ωB97M-V single point of the bulk crystal in our DFT code, with a search for lower electronic states (3 atoms): 17 s on one H200."]}